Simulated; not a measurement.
{"material": "monolayer α-In₂Se₃ (octahedral In down) on VSe₂", "family": "contacts to monolayer semiconductors", "design": {"channel": "octa-down-In2Se3", "contact": "VSe2", "face": null}, "system": "monolayer α-In₂Se₃ (octahedral In down) on VSe₂", "channel": "α-In₂Se₃ (octahedral In down)", "contact": "VSe₂", "contact_structure": "1T", "contact_face": "(0001)", "method": "One unstrained sheet on a slab of the contact, relaxed in r²SCAN+rVV10 by our DFT code, with 0.1 eV of Gaussian smearing, from a structure that the learned potential PET-MAD had chosen and relaxed. The free sheet's HSE06 band edges, with spin–orbit shifts from r²SCAN in VASP, are placed by the electrostatic potential at the sheet's innermost atoms. The values are the cells' weighted mean.", "check_against_measurements": {"summary": "Against published spectra of 18 monolayers on clean conductors (such as those of Bruix et al.), hole barriers were 0.20 eV off (root mean square, and 0.64 at worst), and the change from one channel to another 0.13 eV off, while three monolayer transistors' electron barriers (Xing et al. and Liu et al.) were 0.16 to 0.63 eV under the calculated ones. The change from one contact to another is much less sure: in those spectra it was 0.23 eV off, no better than predicting no change (0.20), and in devices, mostly of thicker flakes that were calculated as one sheet, it was 0.34 eV off against 0.42, a gain that rests on one laboratory's series, with only 5 of 14 large calculated changes measured at half their size or more. One more measured contact gave no result, as its relaxation didn't settle. A later comparison, with one spectrum each of MoSSe, WSSe, PtTe₂, phosphorene, arsenene and PbI₂ (such as that of Sakano et al.), was worse: their hole barriers were 0.38 eV off (0.73 for phosphorene), and a change of channel 0.41 eV, against 0.73 for predicting none. Beyond those, only the dichalcogenides of Mo and W, PtSe₂, InSe and GaSe were compared. The other properties, the metallic compounds and most of the other contacts weren't.", "properties": {"electron barrier": {"bar": "missed, with an error of 0.23 eV in a change of contact in spectra, against 0.20 for predicting no change, though it met the bar in devices and, over all the spectra, for a change of channel", "least_change_taken_as_resolved": "0.45 eV"}, "hole barrier": {"bar": "missed, with an error of 0.23 eV in a change of contact in spectra, against 0.20 for predicting no change, though it met the bar in devices and, over all the spectra, for a change of channel", "least_change_taken_as_resolved": "0.45 eV"}}, "failed": {"a barrier's change between two contacts, against spectra": "an error in a change of 0.23 eV, against a bar of 0.40 and 0.20 for predicting no change, though it beat that against devices"}}, "limits": "This is an ideal, clean and static contact to an undoped sheet, unlike a metal that is evaporated straight onto one. The free sheet's edges are moved rigidly, which leaves out the contact's screening of the gap and the mixing of their states. Barriers read from transistors can be far lower. Only pure Fe, Co and Ni have spin, and no charge density wave is looked for, though a contact's free top layer can relax into one. The sheet can shift one thin slab's work function by up to about 0.3 eV.", "notes": ["its edges are moved with the potential at its middle, so once carriers enter a band that lies on one side, the barriers can be off by about 0.3 eV"], "definitions": "The electron barrier is the sheet's conduction edge less the Fermi level, and the hole barrier the Fermi level less its valence edge. The spacing is between the two facing planes of atoms. The work of separation parts the two without letting either relax.", "free_sheet": {"structure": "α", "lattice_A": [4.028, 4.028], "ionisation_energy_eV": 6.893, "electron_affinity_eV": 5.355}, "values": {"electron_barrier_eV": 0.009, "hole_barrier_eV": 1.528, "work_function_of_slab_underside_eV": 5.227, "vacuum_level_change_on_adding_sheet_eV": -1.167, "rigid_work_of_separation_J_per_m2": 0.259, "spacing_between_outer_planes_A": 3.418}, "cells": [{"contact_thickness": "2 layers", "contact_strains": [-0.0002, -0.0002], "area_A2": 182.65, "weight": 1, "values": {"electron_barrier_eV": 0.009, "hole_barrier_eV": 1.528, "work_function_of_slab_underside_eV": 5.227, "vacuum_level_change_on_adding_sheet_eV": -1.167, "rigid_work_of_separation_J_per_m2": 0.259, "spacing_between_outer_planes_A": 3.418}, "largest_force_eV_per_A": 0.026, "structure_from_learned_potential": {"cell_A": [[-4.028, 13.953, 0.0], [-10.07, -10.465, 0.0], [0.0, 0.0, 33.496]], "symbols": ["Se", "In", "Se", "In", "Se", "Se", "In", "Se", "In", "Se", "Se", "In", "Se", "In", "Se", "Se", "In", "Se", "In", "Se", "Se", "In", "Se", "In", "Se", "Se", "In", "Se", "In", "Se", "Se", "In", "Se", "In", "Se", "Se", "In", "Se", "In", "Se", "Se", "In", "Se", "In", "Se", "Se", "In", "Se", "In", "Se", "Se", "In", "Se", "In", "Se", "Se", "In", "Se", "In", "Se", "Se", "In", "Se", "In", "Se", "Se", "Se", "Se", "Se", "Se", "Se", "Se", "Se", "Se", "Se", "Se", "Se", "Se", "Se", "Se", "Se", "Se", "Se", "Se", "V", "V", "V", "V", "V", "V", "V", "V", "V", "V", "V", "V", "V", "V", "V", "V", "V", "V", "V", "Se", "Se", "Se", "Se", "Se", "Se", "Se", "Se", "Se", "Se", "Se", "Se", "Se", "Se", "Se", "Se", "Se", "Se", "Se", "Se", "Se", "Se", "Se", "Se", "Se", "Se", "Se", "Se", "Se", "Se", "Se", "Se", "Se", "Se", "Se", "Se", "Se", "Se", "V", "V", "V", "V", "V", "V", "V", "V", "V", "V", "V", "V", "V", "V", "V", "V", "V", "V", "V", "Se", "Se", "Se", "Se", "Se", "Se", "Se", "Se", "Se", "Se", "Se", "Se", "Se", "Se", "Se", "Se", "Se", "Se", "Se"], "positions_A": [[-19.664, -9.182, 26.489], [-19.663, -6.855, 25.256], [-19.662, -6.846, 22.741], [-17.657, -8.018, 21.09], [-19.664, -9.181, 19.758], [-21.679, -5.69, 26.483], [-21.679, -3.367, 25.242], [-21.671, -3.353, 22.73], [-19.666, -4.528, 21.051], [-21.698, -5.691, 19.774], [-23.686, -2.205, 26.49], [-23.689, 0.12, 25.251], [-23.679, 0.12, 22.737], [-21.679, -1.041, 21.023], [-23.708, -2.206, 19.753], [-17.649, -5.694, 26.495], [-17.65, -3.371, 25.254], [-17.644, -3.385, 22.739], [-15.638, -4.531, 21.017], [-17.66, -5.713, 19.74], [-19.664, -2.206, 26.483], [-19.668, 0.122, 25.254], [-19.682, 0.133, 22.74], [-17.65, -1.041, 21.141], [-19.632, -2.197, 19.762], [-21.678, 1.283, 26.496], [-21.679, 3.606, 25.256], [-21.674, 3.606, 22.742], [-19.665, 2.449, 21.049], [-21.689, 1.297, 19.737], [-15.633, -2.206, 26.484], [-15.634, 0.122, 25.255], [-15.618, 0.138, 22.741], [-13.624, -1.041, 21.052], [-15.659, -2.18, 19.759], [-17.65, 1.286, 26.483], [-17.65, 3.609, 25.24], [-17.643, 3.604, 22.728], [-15.637, 2.448, 21.026], [-17.661, 1.254, 19.763], [-19.66, 4.772, 26.481], [-19.665, 7.101, 25.251], [-19.662, 7.114, 22.738], [-17.648, 5.933, 21.084], [-19.665, 4.79, 19.773], [-11.609, -2.208, 26.481], [-11.611, 0.122, 25.254], [-11.612, 0.126, 22.739], [-9.594, -1.038, 21.08], [-11.6, -2.216, 19.775], [-13.62, 1.283, 26.496], [-13.625, 3.606, 25.253], [-13.63, 3.605, 22.74], [-11.607, 2.445, 21.077], [-13.608, 1.288, 19.739], [-15.639, 4.766, 26.491], [-15.637, 7.097, 25.268], [-15.638, 7.101, 22.752], [-13.625, 5.942, 21.094], [-15.63, 4.784, 19.753], [-17.652, 8.265, 26.491], [-17.651, 10.584, 25.241], [-17.662, 10.587, 22.728], [-15.642, 9.422, 21.09], [-17.642, 8.25, 19.747], [-9.645, -7.166, 16.375], [-6.581, -5.874, 16.358], [-9.223, -3.852, 16.383], [-11.878, -1.828, 16.34], [-6.138, -2.567, 16.372], [-8.8, -0.548, 16.382], [-11.449, 1.474, 16.382], [-3.072, -1.274, 16.359], [-5.724, 0.728, 16.344], [-8.371, 2.756, 16.382], [-11.015, 4.781, 16.345], [-0.0, 0.005, 16.386], [-2.66, 2.027, 16.371], [-5.301, 4.04, 16.386], [-7.956, 6.073, 16.369], [-2.218, 5.333, 16.374], [-4.871, 7.342, 16.363], [-7.527, 9.367, 16.38], [-4.457, 10.64, 16.37], [-8.486, -5.627, 14.815], [-5.405, -4.346, 14.815], [-8.054, -2.325, 14.831], [-10.704, -0.3, 14.814], [-4.982, -1.04, 14.797], [-7.636, 0.981, 14.816], [-10.278, 2.998, 14.817], [-1.904, 0.25, 14.816], [-4.561, 2.271, 14.81], [-7.208, 4.29, 14.832], [-9.857, 6.307, 14.796], [-8.906, -8.937, 14.812], [-1.483, 3.551, 14.824], [-4.132, 5.566, 14.821], [-6.781, 7.594, 14.816], [-11.125, -3.61, 14.808], [-3.712, 8.875, 14.796], [-6.364, 10.895, 14.816], [-13.358, 1.715, 14.832], [-10.388, -5.385, 13.267], [-7.316, -4.094, 13.273], [-9.958, -2.075, 13.27], [-12.613, -0.05, 13.265], [-6.896, -0.795, 13.266], [-9.539, 1.228, 13.267], [-12.19, 3.242, 13.272], [-3.812, 0.497, 13.26], [-6.469, 2.517, 13.271], [-9.109, 4.528, 13.266], [-7.743, -7.401, 13.26], [-0.743, 1.78, 13.269], [-3.389, 3.8, 13.269], [-6.041, 5.815, 13.275], [-8.689, 7.841, 13.262], [-2.967, 7.097, 13.26], [-5.622, 9.122, 13.262], [-4.238, -2.815, 13.262], [-5.19, 12.427, 13.274], [-9.646, -7.16, 10.106], [-6.572, -5.875, 10.106], [-9.222, -3.855, 10.106], [-11.872, -1.836, 10.106], [-6.148, -2.57, 10.106], [-8.798, -0.551, 10.106], [-11.448, 1.469, 10.106], [-3.074, -1.285, 10.106], [-5.724, 0.734, 10.106], [-8.374, 2.754, 10.106], [-11.024, 4.773, 10.106], [0.0, 0.0, 10.106], [-2.65, 2.019, 10.106], [-5.3, 4.039, 10.106], [-7.95, 6.058, 10.106], [-2.226, 5.324, 10.106], [-4.876, 7.344, 10.106], [-7.526, 9.363, 10.106], [-4.452, 10.648, 10.106], [-8.48, -5.63, 8.557], [-5.406, -4.345, 8.557], [-8.056, -2.326, 8.557], [-10.706, -0.306, 8.557], [-4.982, -1.04, 8.557], [-7.632, 0.979, 8.557], [-10.282, 2.999, 8.557], [-1.908, 0.245, 8.557], [-4.558, 2.264, 8.557], [-7.208, 4.284, 8.557], [-9.858, 6.303, 8.557], [-8.904, -8.935, 8.557], [-1.484, 3.549, 8.557], [-4.134, 5.569, 8.557], [-6.784, 7.588, 8.557], [-11.13, -3.611, 8.557], [-3.71, 8.874, 8.557], [-6.36, 10.893, 8.557], [-13.355, 1.714, 8.557], [-10.388, -5.385, 7.0], [-7.314, -4.1, 7.0], [-9.964, -2.081, 7.0], [-12.614, -0.061, 7.0], [-6.89, -0.796, 7.0], [-9.54, 1.224, 7.0], [-12.19, 3.243, 7.0], [-3.816, 0.49, 7.0], [-6.466, 2.509, 7.0], [-9.116, 4.528, 7.0], [-7.738, -7.405, 7.0], [-0.742, 1.775, 7.0], [-3.392, 3.794, 7.0], [-6.042, 5.814, 7.0], [-8.692, 7.833, 7.0], [-2.968, 7.099, 7.0], [-5.618, 9.118, 7.0], [-4.24, -2.815, 7.0], [-5.194, 12.423, 7.0]]}, "structure_after_dft": {"cell_A": [[-4.028, 13.953, 0.0], [-10.07, -10.465, 0.0], [0.0, 0.0, 33.496]], "symbols": ["Se", "In", "Se", "In", "Se", "Se", "In", "Se", "In", "Se", "Se", "In", "Se", "In", "Se", "Se", "In", "Se", "In", "Se", "Se", "In", "Se", "In", "Se", "Se", "In", "Se", "In", "Se", "Se", "In", "Se", "In", "Se", "Se", "In", "Se", "In", "Se", "Se", "In", "Se", "In", "Se", "Se", "In", "Se", "In", "Se", "Se", "In", "Se", "In", "Se", "Se", "In", "Se", "In", "Se", "Se", "In", "Se", "In", "Se", "Se", "Se", "Se", "Se", "Se", "Se", "Se", "Se", "Se", "Se", "Se", "Se", "Se", "Se", "Se", "Se", "Se", "Se", "Se", "V", "V", "V", "V", "V", "V", "V", "V", "V", "V", "V", "V", "V", "V", "V", "V", "V", "V", "V", "Se", "Se", "Se", "Se", "Se", "Se", "Se", "Se", "Se", "Se", "Se", "Se", "Se", "Se", "Se", "Se", "Se", "Se", "Se", "Se", "Se", "Se", "Se", "Se", "Se", "Se", "Se", "Se", "Se", "Se", "Se", "Se", "Se", "Se", "Se", "Se", "Se", "Se", "V", "V", "V", "V", "V", "V", "V", "V", "V", "V", "V", "V", "V", "V", "V", "V", "V", "V", "V", "Se", "Se", "Se", "Se", "Se", "Se", "Se", "Se", "Se", "Se", "Se", "Se", "Se", "Se", "Se", "Se", "Se", "Se", "Se"], "positions_A": [[-19.664, -9.18, 26.501], [-19.664, -6.855, 25.264], [-19.665, -6.852, 22.751], [-17.654, -8.016, 21.083], [-19.662, -9.178, 19.749], [-21.678, -5.69, 26.499], [-21.677, -3.365, 25.261], [-21.674, -3.36, 22.748], [-19.661, -4.528, 21.066], [-21.69, -5.688, 19.771], [-23.689, -2.205, 26.505], [-23.689, 0.121, 25.266], [-23.687, 0.121, 22.754], [-21.677, -1.038, 21.056], [-23.697, -2.202, 19.754], [-17.652, -5.693, 26.505], [-17.649, -3.37, 25.264], [-17.648, -3.372, 22.75], [-15.636, -4.527, 21.058], [-17.651, -5.702, 19.749], [-19.663, -2.204, 26.499], [-19.667, 0.122, 25.264], [-19.671, 0.126, 22.751], [-17.649, -1.039, 21.1], [-19.646, -2.198, 19.757], [-21.677, 1.286, 26.506], [-21.677, 3.609, 25.265], [-21.676, 3.61, 22.751], [-19.665, 2.447, 21.065], [-21.686, 1.293, 19.746], [-15.636, -2.203, 26.5], [-15.634, 0.124, 25.265], [-15.63, 0.128, 22.751], [-13.623, -1.036, 21.067], [-15.646, -2.189, 19.755], [-17.65, 1.284, 26.499], [-17.649, 3.609, 25.261], [-17.648, 3.607, 22.748], [-15.634, 2.449, 21.059], [-17.655, 1.271, 19.758], [-19.662, 4.772, 26.5], [-19.664, 7.1, 25.267], [-19.664, 7.104, 22.755], [-17.645, 5.939, 21.086], [-19.659, 4.786, 19.772], [-11.609, -2.205, 26.499], [-11.609, 0.122, 25.264], [-11.609, 0.123, 22.751], [-9.591, -1.035, 21.08], [-11.602, -2.211, 19.774], [-13.621, 1.283, 26.506], [-13.624, 3.608, 25.266], [-13.625, 3.609, 22.755], [-11.605, 2.446, 21.078], [-13.612, 1.291, 19.747], [-15.638, 4.771, 26.505], [-15.636, 7.098, 25.274], [-15.636, 7.1, 22.758], [-13.625, 5.942, 21.088], [-15.632, 4.778, 19.756], [-17.65, 8.263, 26.506], [-17.652, 10.585, 25.262], [-17.655, 10.589, 22.748], [-15.636, 9.42, 21.088], [-17.646, 8.26, 19.755], [-9.644, -7.165, 16.343], [-6.583, -5.874, 16.331], [-9.22, -3.848, 16.349], [-11.875, -1.827, 16.318], [-6.14, -2.57, 16.343], [-8.797, -0.55, 16.348], [-11.451, 1.473, 16.348], [-3.068, -1.271, 16.332], [-5.725, 0.73, 16.32], [-8.37, 2.76, 16.349], [-11.015, 4.777, 16.321], [0.002, 0.002, 16.35], [-2.658, 2.026, 16.339], [-5.303, 4.041, 16.35], [-7.95, 6.07, 16.34], [-2.218, 5.332, 16.342], [-4.868, 7.337, 16.335], [-7.526, 9.367, 16.353], [-4.456, 10.646, 16.341], [-8.488, -5.626, 14.779], [-5.405, -4.344, 14.786], [-8.052, -2.322, 14.783], [-10.703, -0.296, 14.783], [-4.977, -1.043, 14.775], [-7.636, 0.982, 14.784], [-10.276, 2.998, 14.784], [-1.903, 0.256, 14.778], [-4.562, 2.273, 14.78], [-7.207, 4.291, 14.783], [-9.855, 6.312, 14.774], [-8.904, -8.937, 14.781], [-1.483, 3.553, 14.788], [-4.13, 5.565, 14.779], [-6.781, 7.595, 14.786], [-11.123, -3.606, 14.78], [-3.716, 8.875, 14.775], [-6.361, 10.896, 14.786], [-13.358, 1.716, 14.783], [-10.39, -5.383, 13.233], [-7.314, -4.098, 13.237], [-9.96, -2.075, 13.236], [-12.614, -0.056, 13.234], [-6.891, -0.794, 13.234], [-9.539, 1.227, 13.233], [-12.189, 3.242, 13.236], [-3.814, 0.495, 13.232], [-6.47, 2.514, 13.235], [-9.114, 4.53, 13.234], [-7.741, -7.402, 13.233], [-0.74, 1.78, 13.233], [-3.39, 3.795, 13.233], [-6.041, 5.817, 13.237], [-8.688, 7.839, 13.233], [-2.966, 7.098, 13.233], [-5.621, 9.122, 13.233], [-4.239, -2.817, 13.233], [-5.194, 12.426, 13.236], [-9.646, -7.16, 10.126], [-6.572, -5.875, 10.126], [-9.222, -3.855, 10.126], [-11.872, -1.836, 10.126], [-6.148, -2.57, 10.126], [-8.798, -0.551, 10.126], [-11.448, 1.469, 10.126], [-3.074, -1.285, 10.126], [-5.724, 0.734, 10.126], [-8.374, 2.754, 10.126], [-11.024, 4.773, 10.126], [0.0, 0.0, 10.126], [-2.65, 2.019, 10.126], [-5.3, 4.039, 10.126], [-7.95, 6.058, 10.126], [-2.226, 5.324, 10.126], [-4.876, 7.344, 10.126], [-7.526, 9.363, 10.126], [-4.452, 10.648, 10.126], [-8.48, -5.63, 8.581], [-5.406, -4.345, 8.581], [-8.056, -2.326, 8.581], [-10.706, -0.306, 8.581], [-4.982, -1.04, 8.581], [-7.632, 0.979, 8.581], [-10.282, 2.999, 8.581], [-1.908, 0.245, 8.581], [-4.558, 2.264, 8.581], [-7.208, 4.284, 8.581], [-9.858, 6.303, 8.581], [-8.904, -8.935, 8.581], [-1.484, 3.549, 8.581], [-4.134, 5.569, 8.581], [-6.784, 7.588, 8.581], [-11.13, -3.611, 8.581], [-3.71, 8.874, 8.581], [-6.36, 10.893, 8.581], [-13.355, 1.714, 8.581], [-10.388, -5.385, 7.02], [-7.314, -4.1, 7.02], [-9.964, -2.081, 7.02], [-12.614, -0.061, 7.02], [-6.89, -0.796, 7.02], [-9.54, 1.224, 7.02], [-12.19, 3.243, 7.02], [-3.816, 0.49, 7.02], [-6.466, 2.509, 7.02], [-9.116, 4.528, 7.02], [-7.738, -7.405, 7.02], [-0.742, 1.775, 7.02], [-3.392, 3.794, 7.02], [-6.042, 5.814, 7.02], [-8.692, 7.833, 7.02], [-2.968, 7.099, 7.02], [-5.618, 9.118, 7.02], [-4.24, -2.815, 7.02], [-5.194, 12.423, 7.02]]}}], "notes_on_the_results": {"notes": ["the sheet is polar, so its ionisation energy and affinity are those of the side that faces the contact; on the free sheet's far side the vacuum level differs from that side's by −1.36 eV, in r²SCAN", "in the slab's own method the sheet's conduction edge lies at −0.12 eV from the Fermi level, so with 0.1 eV of smearing electrons enter that band and hold the Fermi level there; the electron barrier uses HSE06's edge with its spin–orbit shift, which lies at +0.13 eV from that one"]}, "run_times": ["starting structure from the learned potential PET-MAD (179 atoms): 29 s on 16 vCPUs (Intel Xeon).", "r²SCAN+rVV10 relaxation in our DFT code (179 atoms): 1,709 s on 60 vCPUs (AMD EPYC).", "r²SCAN+rVV10 single point in our DFT code (179 atoms): 332 s on 60 vCPUs (AMD EPYC).", "r²SCAN+rVV10 single points on the whole and its two parts in our DFT code (179 atoms): 520 s on 60 vCPUs (AMD EPYC)."]}